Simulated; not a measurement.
{"formula": "NbV5Mo4", "space_group": "P4/mmm", "property": "relaxed structure and formation energy", "method": {"name": "r²SCAN", "program": "dft", "known_error": "On alloys and other crystals with few anions or none in our tests, it missed measured formation enthalpies by 0.05 eV per atom and volumes by 1.5% on average. Its competing phases and elements may have used any of our builds. Put on one zero, their energies agreed within 0.13 meV per atom in nine of ten, but about one magnetic run in fifty ended in another state."}, "notes": ["A learned potential took the relaxation's first steps, and DFT finished it. No distortion of lower symmetry was looked for, except any that an order of spins or orbitals brings, so the crystal may be unstable against one.", "The hull is built from a list of measured and predicted phases of these elements, in the same method. Most of those were relaxed by a learned potential and then loosely by DFT, which in a few left the potential's cell as it was.", "In our tests the cohesive energies of 22 transition metals missed by 0.4 eV per atom on average, and a compound carries its elements' errors in proportion.", "The states at the Fermi level are averaged over about 0.1 eV.", "A label such as V1 counts that element's sites, in the structure's order.", "The formation energy is relative to bcc Nb, bcc V and bcc Mo.", "Our list of phases has no other structure of this formula, so none was compared."], "values": {"formation_energy_eV_per_atom": -0.093, "energy_above_hull_meV_per_atom": 28, "cohesive_energy_eV_per_atom": 5.32, "band_gap_eV": 0.0, "states_at_fermi_level_per_eV_per_atom": 0.9, "unenhanced_sommerfeld_coefficient_mJ_per_K2_per_mol_of_atoms": 2.13, "density_g_per_cm3": 8.34, "volume_Å3_per_atom": 14.56, "magnetic_order": "none", "dimensions_of_bonding": 3, "is_polar": false, "nearest_neighbours_Å": {"V–Mo": 2.62, "Nb–V": 2.74}, "neighbours": {"Nb": "8 V at 2.74 Å, 4 Nb at 3.07 Å and 2 Mo at 3.14 Å", "V1": "8 Mo at 2.65 Å and 6 V (2 at 3.04 and 4 at 3.07 Å)", "V2": "4 Mo at 2.62 Å, 4 Nb at 2.74 Å and 6 V (1 at 3.02, 4 at 3.07 and 1 at 3.34 Å)", "V3": "8 Mo (4 at 2.65 and 4 at 2.67 Å) and 6 V (1 at 3.02, 1 at 3.04 and 4 at 3.07 Å)", "Mo1": "8 V (4 at 2.62 and 4 at 2.67 Å), 5 Mo at 3.07 Å and 1 Nb at 3.14 Å", "Mo2": "8 V at 2.65 Å and 6 Mo (1 at 3.05 and 5 at 3.07 Å)"}, "lowest_mixture_of_other_formulas": [{"formula": "VMo", "space_group": "Pm-3m", "share_of_atoms": 0.7, "formation_energy_eV_per_atom": -0.13, "structure_is_from": "OQMD"}, {"formula": "Nb2V3Mo", "space_group": "R-3m", "share_of_atoms": 0.3, "formation_energy_eV_per_atom": -0.1, "structure_is_from": "Alexandria"}], "energy_above_that_mixture_meV_per_atom": 28}, "structure": {"cell": {"a": 3.069, "c": 15.462}, "sites": [["Nb", "1a", 0, 0, 0], ["V", "1d", 0.5, 0.5, 0.5], ["V", "2h", 0.5, 0.5, 0.1081], ["V", "2h", 0.5, 0.5, 0.3034], ["Mo", "2g", 0, 0, 0.2031], ["Mo", "2g", 0, 0, 0.4014]], "relaxed_in": "r²SCAN", "before_relaxation": {"source": "a calculated one from the Alexandria database", "space_group": "P4/mmm", "cell": {"a": 3.086, "c": 15.545}, "sites": [["Nb", "1a", 0, 0, 0], ["V", "1d", 0.5, 0.5, 0.5], ["V", "2h", 0.5, 0.5, 0.1075], ["V", "2h", 0.5, 0.5, 0.3033], ["Mo", "2g", 0, 0, 0.2029], ["Mo", "2g", 0, 0, 0.4013]]}}, "notes_on_the_results": {"notes": ["No lower state came from starting with parallel or opposed spins."]}, "run_times": {"relaxation_and_ground_state": ["The learned potential PET-OMat, first guess at the structure, which DFT may not use (10 atoms): 10 s on 4 vCPUs (AMD EPYC).", "r²SCAN single point, 11 runs (10 atoms): from 9 s (256 k-points, light settings) to 31 s (256 k-points, spin-polarised, light settings) on 4 vCPUs, summing to 3.7 min.", "r²SCAN single point, 6 runs (20 atoms, 128 k-points, spin-polarised, light settings): 13 to 16 s each on 16 vCPUs (AMD EPYC), summing to 83 s.", "r²SCAN relaxation (10 atoms, 288 k-points, 4 steps): 8 s on 16 vCPUs (AMD EPYC).", "r²SCAN single point with band energies (10 atoms, 324 k-points, bands at 162 k-points): 10 s on 16 vCPUs (AMD EPYC).", "Together these used 42 vCPU-minutes."]}}